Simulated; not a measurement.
{"formula": "C7H8O2S", "space_group": "P2_1/c", "property": "band gap", "method": {"name": "HSE06, without phonons or spin–orbit coupling, but for the values that name the coupling", "program": "dft", "known_error": "In our tests on crystals of molecules or rare-gas atoms, HSE06's gap was 2 to 4.6 eV narrower than our G₀W₀'s and 3.8 narrower than one measured band gap, though 0.3 above one edge of absorption."}, "notes": ["Coordinates of k are in the reciprocal axes of the conventional cell."], "structure": {"cell": {"a": 7.989, "b": 8.964, "c": 10.316, "beta": 111.83}, "sites": [["C", "4e", 0.0305, 0.238, 0.1234], ["C", "4e", 0.291, 0.6344, 0.7587], ["C", "4e", 0.3089, 0.7489, 0.8543], ["C", "4e", 0.3822, 0.1838, 0.5196], ["C", "4e", 0.3981, 0.069, 0.614], ["C", "4e", 0.4388, 0.5441, 0.7756], ["C", "4e", 0.4706, 0.7255, 0.4654], ["H", "4e", 0.0783, 0.1697, 0.6965], ["H", "4e", 0.0345, 0.72, 0.9828], ["H", "4e", 0.1401, 0.1625, 0.1292], ["H", "4e", 0.1642, 0.6168, 0.6721], ["H", "4e", 0.2546, 0.2031, 0.4349], ["H", "4e", 0.2824, -0.0011, 0.6017], ["H", "4e", 0.427, 0.0451, 0.2017], ["H", "4e", 0.4816, 0.6348, 0.5373], ["O", "4e", 0.04, 0.599, 0.1815], ["O", "4e", 0.1842, 0.5066, 0.4249], ["S", "4e", 0.1234, 0.6317, 0.3296]], "relaxed_in": "r²SCAN+rVV10", "starting_structure": "a measured one from the Crystallography Open Database"}, "values": {"band_gap_eV": 5.2, "gap_type": "direct", "valence_top_at": "Γ", "conduction_bottom_at": "Γ", "least_direct_gap_eV": 5.2, "band_gap_with_spin_orbit_eV": 5.2}, "ground_state": {"method": "r²SCAN+rVV10", "program": "dft", "energy_above_hull_meV_per_atom": 194, "band_gap_eV": 4.44, "magnetic_order": "none"}, "notes_on_the_results": {"notes": ["The valence bands are as high at the zone-boundary point k = (0.5, 0, 0), to within 0.01 eV.", "Spin–orbit coupling doesn't change the gap in r²SCAN on this structure, and so is taken not to change HSE06's.", "The remaining notes are on the crystal's structure and ground state.", "Its volume ends 8% smaller than in the measured structure from which it began. The calculation leaves out thermal and zero-point expansion."]}, "run_times": {"this_property": ["HSE06 single point with band energies (72 atoms, 12 k-points, bands at 7 k-points): 51 s on 32 vCPUs (Intel Xeon).", "r²SCAN single point, 2 runs (72 atoms): 5 s (16 k-points) and 13 s (60 k-points) on 16 vCPUs (AMD EPYC).", "r²SCAN single point with band energies, 2 runs (72 atoms, 16 k-points): 10 s (bands at 19 k-points) and 21 s (bands at 51 k-points) on 16 vCPUs (AMD EPYC).", "r²SCAN+SOC single point with band energies (72 atoms, 16 k-points, with a search for the band edges over many further k-points): 22 s on 16 vCPUs (AMD EPYC).", "Together these used 46 vCPU-minutes.", "Of these, the runs added for a study of the band edges with spin–orbit coupling (methods run: r²SCAN, r²SCAN+SOC) used 19 vCPU-minutes.", "A calculation may also rest on runs that weren't added for it."]}}